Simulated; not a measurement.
{"formula": "Pd6AuZn5", "space_group": "Immm", "property": "optical response and colour of a metal", "method": {"name": "r²SCAN", "program": "dft", "known_error": "In our tests on 21 metals, its reflectance near 633 nm missed the measured one by 4 percentage points in the median, but by 19 to 28 in copper, TiN and AuAl₂, and in an earlier test by 38 in VN."}, "notes": ["The spectrum is that of independent particles, without local fields or spin–orbit coupling. The free electrons' damping isn't calculated, but taken as 0.1 eV. The transitions between bands are smeared by 0.1 eV, and their lifetimes, which would smooth peaks and dips, are left out.", "A reflectance is a flat surface's at normal incidence, and the colour is that of its mirror reflection in daylight. They and ε are means over polarisations. The film is free-standing and has that mean ε, and the sunlight is AM1.5G. The sphere is far smaller than the wavelength, and a value for a range is a mean over photon energy.", "The lowest plasmon is taken as the first energy at which ε₁ rises through zero with an ε₂ under 2, or under 5 if that zero is sharp."], "structure": {"cell": {"a": 4.119, "b": 6.846, "c": 12.203}, "sites": [["Pd", "4g", 0, 0.2742, 0], ["Pd", "8l", 0, 0.2337, 0.3291], ["Au", "2b", 0, 0.5, 0.5], ["Zn", "2c", 0.5, 0.5, 0], ["Zn", "4i", 0, 0, 0.1568], ["Zn", "4j", 0.5, 0, 0.3266]], "relaxed_in": "r²SCAN", "starting_structure": "a calculated one from the Alexandria database"}, "values": {"unscreened_plasma_energy_of_free_electrons_eV": 6.24, "least_unscreened_plasma_energy_over_polarisations_eV": 5.31, "polarisation_of_plasmon_and_onset": "along b", "lowest_plasmon_eV": null, "interband_onset_eV": null, "reflectance_percent": {"450 nm": 52, "550 nm": 54, "633 nm": 62, "650 nm": 62}, "permittivity_at_633_nm": {"ε1": -6.6, "ε2": 14}, "interband_ε2": {"0.5 eV": 65, "0.75 eV": 21, "1 eV": 17, "1.25 eV": 16, "1.5 eV": 15, "2 eV": 13, "3 eV": 9.8, "5 eV": 5.3}, "plasmonic_quality_−ε1/ε2_at_633_nm": 0.47, "colour_CIELAB": {"L*": 79, "a*": 4, "b*": 3, "C*": 5}, "sunlight_absorbed_by_an_opaque_piece_percent": 34, "daylight_through_a_10_nm_film_percent": 33, "width_of_hyperbolic_range_eV": 0.0, "absorption_of_a_small_sphere_in_water_um2_per_um3": {"400 to 700 nm": 22, "700 to 1350 nm": 5.2}, "mean_interband_ε2_from_800_to_2500_nm": 22}, "ground_state": {"method": "r²SCAN", "program": "dft", "energy_above_hull_meV_per_atom": 0, "magnetic_order": "none"}, "notes_on_the_results": {"notes": ["The free electrons' plasma energy is 6.24 eV (5.3 along a, 7.5 along b and 5.7 along c). The plasmon is given for light polarised along b, where the crystal conducts best. That polarisation's ε₁ first rises through zero at 6.81 eV, but with an ε₂ of 3.8 that is too damped to count as a plasmon. With such a loss a zero counts only if its width is under a fifth of its energy, and this one's width is more than that energy. That polarisation has no plasmon up to 24 eV.", "For light polarised along b, the ε₂ of the transitions between bands is already over 1 at 0.3 eV, the lowest energy that is looked at, so no onset is given.", "At 633 nm, by axis, ε is −4.6 + 16i along a, −10 + 8.5i along b and −5.0 + 17i along c. Depending on the polarisation, it reflects 57% along a, 70% along b and 58% along c, a contrast of 13 points.", "The absorption of a small sphere of it in water has no strong, clear peak between 0.5 and 5 eV, but rises to 74 μm² per μm³ by 5 eV. The sphere's plasmon needs ε₁ near −3.5 and a small ε₂.", "From 4.09 eV to 5.90 eV, ε₁ is negative for one polarisation and positive for another, and that is the widest of several such stretches. But to count as hyperbolic it has to be larger in size than ε₂ in both, and no such range is 0.05 eV wide. Within that stretch it comes nearest at 5.18 eV, where ε is 0.18 + 5.5i along a, −0.49 + 4.7i along b and 0.55 + 5.3i along c."]}, "run_times": {"this_property": ["r²SCAN single point with independent-particle optics (12 atoms, 432 k-points, 179 bands, k·p interpolation between the k-points): 3.5 min on 4 vCPUs (AMD EPYC)."]}}